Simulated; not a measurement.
{"formula": "Y3NiZn", "space_group": "Fmmm", "property": "plasma frequency and Fermi velocity", "method": {"name": "r²SCAN", "program": "The DFT code and BoltzTraP2 26.3.1", "known_error": "In our tests on 28 metals, its plasma frequencies missed the measured ones by 13% in the median and were mostly too high, most of all in the magnets Fe and FeSn, at 1.7 and 2.6 times the measured."}, "notes": ["BoltzTraP2 interpolated the bands from 1756 irreducible k-points. The sums over the Fermi surface are at 300 K, without spin–orbit coupling. The plasma frequency is Drude's, unscreened. All electrons are taken to have one mean free path λ, which isn't calculated. Correlations that make electrons heavier are left out."], "caution": "The crystal's structure or ground state is in some doubt; see the notes after the results.", "values": {"plasma_frequency_eV": 2.65, "rms_fermi_velocity_1e5_m_per_s": 2.8, "resistivity_times_mean_free_path_1e-16_ohm_m2": 21.3, "lowest_plasma_frequency_eV": 2.06, "highest_plasma_frequency_eV": 3.53, "resistivity_times_mean_free_path_along_best_axis_1e-16_ohm_m2": 12.8, "resistivity_times_mean_free_path_along_worst_axis_1e-16_ohm_m2": 32.2}, "structure": {"cell": {"a": 6.356, "b": 9.136, "c": 15.987}, "sites": [["Y", "8i", 0, 0, 0.2006], ["Y", "16m", 0, 0.1878, 0.3971], ["Ni", "8f", 0.25, 0.25, 0.25], ["Zn", "8g", 0.19, 0, 0]], "relaxed_in": "r²SCAN", "starting_structure": "a calculated one from the Alexandria database"}, "ground_state": {"method": "r²SCAN", "program": "dft", "energy_above_hull_meV_per_atom": 67, "magnetic_order": "none"}, "notes_on_the_results": {"notes": ["The plasma frequency is 3.53 eV along a, 2.09 along b and 2.06 along c, with a root mean square of 2.65. On their own k-mesh, these sums have 0.80 states per eV and atom at the Fermi level.", "The resistivity times λ is 12.8 × 10⁻¹⁶ Ω m² along a, 31.5 along c and 32.2 along b, with a harmonic mean of 21.3.", "The remaining notes are on the crystal's structure and ground state.", "The crystal's relaxation moved far from the starting structure.", "The crystal's relaxation began in space group C2/m with 10 atoms in the primitive cell, and ended within 0.03 Å of the higher symmetry of space group Fmmm."]}, "run_times": {"this_property": ["r²SCAN single point with band energies, 8 runs (10 atoms, 180 k-points): from 9 s (bands at 86 k-points) to 42 s (bands at 878 k-points) on 16 vCPUs, summing to 3.0 min.", "BoltzTraP2, band interpolation and Boltzmann transport, 4 runs (10 atoms, 7 bands): from 3 s (86 irreducible k-points) to 14 s (1,756 irreducible k-points) on 4 vCPUs (AMD EPYC), summing to 26 s.", "Together these used 51 vCPU-minutes."]}}